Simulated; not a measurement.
{"formula": "SbS", "space_group": "P-3m1", "property": "band gap", "method": {"name": "HSE06, without phonons or spin–orbit coupling, but for the values that name the coupling", "program": "dft", "known_error": "In our tests HSE06 closed several narrow gaps, of up to 0.3 eV, and an optical one of 0.75 eV. A zero can also be false where the real crystal has a lower symmetry."}, "notes": ["The calculation keeps the crystal's symmetry, so it could miss a gap that needs orbitals or charges to order, or atoms to pair."], "caution": "The crystal's structure or ground state is in some doubt; see the notes after the results.", "structure": {"cell": {"a": 3.955, "c": 22.839}, "sites": [["Sb", "2c", 0, 0, 0.1216], ["Sb", "2d", "1/3", "2/3", 0.2769], ["Sb", "2d", "1/3", "2/3", 0.5365], ["S", "2c", 0, 0, 0.3389], ["S", "2d", "1/3", "2/3", 0.0609], ["S", "2d", "1/3", "2/3", 0.8001]], "relaxed_in": "r²SCAN+rVV10", "starting_structure": "a calculated one from the Alexandria database"}, "values": {"band_gap_eV": 0.0, "band_gap_with_spin_orbit_eV": 0.0}, "ground_state": {"method": "r²SCAN+rVV10", "program": "dft", "energy_above_hull_meV_per_atom": 79, "band_gap_eV": 0.0, "band_gap_with_spin_orbit_eV": 0.0, "magnetic_order": "none"}, "notes_on_the_results": {"notes": ["The bands touch, cross or nearly do, so any gap is under 0.05 eV.", "The band edges aren't followed once the gap has closed, so how far the bands overlap or have crossed is unknown.", "When HSE06 is made self-consistent with spin–orbit coupling, any gap is still under 0.05 eV.", "The remaining notes are on the crystal's structure and ground state.", "Another structure of this formula, one built by analogy with a form of AsS, in space group C2/c, made of separate Sb₄S₄ molecules, lies 52 meV per atom below the crystal.", "The ground state's bands, in r²SCAN+rVV10, touch or overlap only slightly, and that functional can close a real gap."]}, "run_times": {"this_property": ["HSE06 single point with band energies (12 atoms, 98 k-points, bands at 4 k-points): 1.8 min on 16 vCPUs (AMD EPYC).", "HSE06+SOC single point with band energies, 7 runs (12 atoms, 98 k-points): from 3.7 min (bands at 1 k-point) to 7.4 min (bands at 21 k-points) on 32 vCPUs (AMD EPYC), summing to 40 min.", "Together these used 22 vCPU-hours."]}}